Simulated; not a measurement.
{"formula": "Ba2YFeO5", "space_group": "P2_1/c", "property": "Bader charges", "method": {"name": "r²SCAN+U (U = 2.5 eV on Fe), with Bader's analysis of the density", "program": "our DFT code", "known_error": "In our tests on over 100 crystals, our DFT code's and VASP's mean charges of an element differed by 0.01 e in the median, and by about 0.3 e at most, in perchlorates, where our DFT code's match a calculation with all the electrons."}, "notes": ["Sites are numbered by element in the order of the structure's list, and are given only where an element's atoms differ by 0.05 e or more.", "A Bader charge is not an oxidation state: in a salt it's usually smaller, and in an alloy it also counts how the atoms share the space.", "Our own script averages the atoms' charges, and gives any maximum of the density on a bond between two like atoms of a non-metal or metalloid to those atoms.", "The remaining notes are on the crystal's structure and ground state.", "In our tests on oxides, the gap in r²SCAN with a U missed measured ones by 0.5 eV on average, and was about as often too wide as too narrow.", "r²SCAN+U can choose the wrong magnetic order, or give one to a crystal that really has none."], "structure": {"cell": {"a": 7.837, "b": 6.085, "c": 14.631, "beta": 120.41}, "sites": [["Ba", "4e", 0.1127, 0.241, 0.1184], ["Ba", "4e", 0.366, 0.738, 0.3479], ["Y", "4e", 0.138, 0.2516, 0.87], ["Fe", "4e", 0.3411, 0.7353, 0.0837], ["O", "4e", 0.0289, 0.5507, 0.7751], ["O", "4e", 0.1588, 0.735, 0.6314], ["O", "4e", 0.2555, 0.5492, 0.4761], ["O", "4e", 0.2899, 0.046, 0.5212], ["O", "4e", 0.3858, 0.2343, 0.8226]], "relaxed_in": "r²SCAN+U (U = 2.5 eV on Fe)", "starting_structure": "a calculated one from the Materials Project"}, "values": {"mean_charges_e": {"Ba": 1.55, "Y": 2.2, "Fe": 1.72, "O": -1.4}, "charges_of_unlike_sites_e": {"O1": -1.44, "O2": -1.39, "O3": -1.39, "O4": -1.4, "O5": -1.4}, "mean_basin_volumes_Å3": {"Ba": 24.5, "Y": 12.3, "Fe": 10.0, "O": 15.8}}, "ground_state": {"method": "r²SCAN+U", "program": "our DFT code", "energy_above_hull_meV_per_atom": 0, "magnetic_order": "antiferromagnetic"}, "run_times": {"this_property": ["Our DFT code, r²SCAN+U single point with Bader charges (72 atoms, 48 k-points, spin-polarised): 4.2 min on 32 vCPUs (AMD EPYC)."]}}